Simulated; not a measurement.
{"formula": "PaSc2Fe2", "space_group": "Immm", "property": "Bader charges", "method": {"name": "r²SCAN, with Bader's analysis of the density", "program": "our DFT code", "known_error": "In our tests on over 100 crystals, our DFT code's and VASP's mean charges of an element differed by 0.01 e in the median, and by about 0.3 e at most, in perchlorates, where our DFT code's match a calculation with all the electrons."}, "notes": ["A Bader charge is not an oxidation state: in a salt it's usually smaller, and in an alloy it also counts how the atoms share the space.", "Our own script averages the atoms' charges, and gives any maximum of the density on a bond between two like atoms of a non-metal or metalloid to those atoms.", "Electrons between the atoms, as in an electride, count as an atom's unless the density has a maximum there.", "The values leave out spin–orbit coupling.", "The remaining notes are on the crystal's structure and ground state.", "Few compounds of Pa have been made, so a missing competing phase is likelier than usual.", "r²SCAN puts the magnetic metals Cr, Fe and Co too low in energy beside many of their compounds, so one that has been made can seem unstable, most of all where that element is among its competing phases.", "DFT can miss strong correlation in the 5f bands of protactinium, so the real states at the Fermi level may be quite different."], "values": {"mean_charges_e": {"Pa": -0.04, "Sc": 1.42, "Fe": -1.4}, "mean_basin_volumes_Å3": {"Pa": 26.1, "Sc": 12.1, "Fe": 19.7}}, "structure": {"cell": {"a": 3.551, "b": 5.614, "c": 9.003}, "sites": [["Pa", "2a", 0, 0, 0], ["Sc", "4j", 0.5, 0, 0.302], ["Fe", "4h", 0, 0.2024, 0.5]], "relaxed_in": "r²SCAN", "starting_structure": "a calculated one from the Alexandria database"}, "ground_state": {"method": "r²SCAN", "program": "our DFT code", "energy_above_hull_meV_per_atom": 61, "magnetic_order": "none"}, "run_times": {"this_property": ["Our DFT code, r²SCAN single point with Bader charges (5 atoms, 1,152 k-points): 51 s on 4 vCPUs (Intel Xeon)."]}}